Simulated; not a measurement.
{"step": "HI* → H* + I*", "face": "tetragonal MoSi₂(112)", "about": "Part of a network of reactions for the thermal atomic layer deposition of MoSi2 on itself. The slab was cut from the crystal at rev-vdW-DF2's lattice (a = 3.215, c = 7.867 Å), and is 8.3 Å thick, with its lowest 57% of atoms held and Si outermost. In rev-vdW-DF2 it had the lowest surface energy of 19 endings of 9 low-index faces that aren't polar, each in its smallest cell, at chemical potentials midway between those of the film's equilibria with its two neighbouring solids. In rev-vdW-DF2's tests of this slab with Cl, CO and an adatom, a finer k-mesh than the energies' moved an energy of adsorption by up to 0.02 eV (1.8%), a wider cell (where the site was the same) by 0.03 eV (2.3%), and more held layers by 0.09 eV (7.4%), where the percentages are of those energies' mean size. Its outer atoms shift off their symmetric places, in patterns that lie within 0.02 eV a cell of one another. The film is taken to be this form of the crystal, though it may grow in another, or be amorphous.", "method": "Plane-wave PAW DFT in our DFT code. rev-vdW-DF2 made the structures and vibrations, from starts that learned potentials proposed, and r²SCAN+rVV10, optB88-vdW and RPBE are single points on those structures. optB88-vdW is close kin to rev-vdW-DF2, so their agreement shows little, and RPBE has no dispersion, so it binds large fragments too weakly. A star marks what is adsorbed. Each fragment is alone in its cell on a clean face, where a film that grows is crowded and rough. Energies are electronic, with no zero-point energy unless they say so. The slab is Mo24Si60, with its lowest 48 atoms held, in a cell of 1.24 nm² by 25 Å, with a dipole correction. Its k-mesh is 2×2 shifted for structures and 3×3 for energies, which are extrapolated from a Gaussian smearing of 0.2 eV. Each energy had a search for lower electronic states. rev-vdW-DF2's also tested for a magnet, and the other methods have spin only where it found one. Wavenumbers are with the slab held still, so by the reduced mass the stretch of a bond to one of its atoms is too low, by up to about half where that atom is much the lighter. Reactants and products are each at their lowest found, and apart, from runs that aren't among those timed here. Free molecules and solids were relaxed in rev-vdW-DF2 too, in cells and meshes of their own, and each method has one cutoff for them and the slab. Atoms count as bonded within 1.22 times the sum of their covalent radii plus 0.1 Å, and hollows of different stacking aren't told apart.", "search": "The learned potential PET-MAD began 18 scans and 40 guesses with the bonds half made, and refined the lowest, which it also tried at 24 other places. Another learned potential climbed from 32 copies of the lowest tops. DFT tried 2 of the lowest paths, and a lower one may exist. Moves between sites and conformers are taken to be faster than the step. One calculator jumped between all these structures, which is the likely cause of any warning on its trajectory's energy.", "known_errors": ["Against 15 barriers of small molecules on Ru, Rh, Ir and NiAl, derived from measurements (three are those of functionals that match molecular beams, one of them RPBE), the mean absolute error was 0.41 eV (46% of the mean size) in rev-vdW-DF2, 0.50 (55%) in r²SCAN+rVV10, 0.35 (39%) in optB88-vdW and 0.16 (18%) in RPBE. On average rev-vdW-DF2 put the 7 from the gas 0.56 eV (77%) too low, the 5 splittings on the surface 0.29 eV (31%) too low and the 3 recombinations 0.28 eV (22%) too high. In rev-vdW-DF2, 29 differences between them of over 0.2 eV (0.87 on average) were 58% off, and 86% had the right sign. So rev-vdW-DF2 missed our pass mark (0.2 eV and 25%, with differences under 50% off and 85% right in sign). RPBE met it. Trends between faces are barely tested. No measured case had a halogen, a precursor or a large ligand, or was on Mo or a silicide.", "A random 162 steps were searched again on PET-MAD alone, about three times as hard and from another seed. In rev-vdW-DF2 its top was over 0.1 eV lower (about 14% of a typical barrier) in 24, and that much higher in 11. Only 10 of the lower ones were converged saddles that lead to the products, and those were at most 0.5 eV lower.", "As a test of the program alone, VASP made r²SCAN+rVV10 single points on the same structures for 1099 steps of smaller fragments without spin. Its barriers differed from our DFT code's by a mean 0.004 eV (0.6% of their mean size), and by at most 0.03."], "outcome": "The top is a saddle that was converged on DFT's forces, with a negative curvature along its mode. DFT relaxations from its two sides gave the structures before and after it. Those could stop at 0.05 eV/Å, so either may be a shelf and no true minimum.", "top_above_the_reactants_eV": {"rev-vdW-DF2": 0.05, "r²SCAN+rVV10": 0.07, "optB88-vdW": 0.07, "RPBE": 0.14, "range": "0.09 eV, of values near zero (0.02 eV without RPBE)"}, "top_above_the_free_molecule_eV": {"rev-vdW-DF2": -0.28, "r²SCAN+rVV10": -0.27, "optB88-vdW": -0.3, "RPBE": 0.2, "range": "0.50 eV, 190% of their mean size (0.03 eV without RPBE)", "signs": "differ, but only by RPBE's"}, "reaction_energy_eV": {"rev-vdW-DF2": -1.78, "r²SCAN+rVV10": -1.99, "optB88-vdW": -1.81, "RPBE": -1.82, "range": "0.21 eV, 11% of their mean size (0.21 eV without RPBE)", "signs": "agree"}, "rates": {"about": "By transition-state theory, at kT/h over the highest in free energy of the top and the two sides, with no tunnelling, diffusion or count of equivalent paths. Where two fragments meet, a constant is per site, and is to be multiplied by both coverages. The adsorbate's atoms vibrate harmonically on a rigid slab, with imaginary modes and those under 50 cm⁻¹ raised to that, which understates the entropy of what is loosely bound.", "°C": [200, 300, 400], "forward": {"rev-vdW-DF2_zero_point_change_to_the_top_eV": -0.06, "rev-vdW-DF2_prefactor_over_the_top_at_300_°C_per_s": "7.1e+11", "log10_rate_constant_per_s": {"rev-vdW-DF2": [12.0, 12.0, 12.0], "r²SCAN+rVV10": [11.8, 11.8, 11.8], "optB88-vdW": [11.8, 11.8, 11.8], "RPBE": [11.0, 11.1, 11.3], "range": [1.0, 0.9, 0.7], "range_without_RPBE": [0.2, 0.2, 0.2]}}, "backward": {"rev-vdW-DF2_zero_point_change_to_the_top_eV": -0.1, "rev-vdW-DF2_prefactor_over_the_top_at_300_°C_per_s": "4.9e+12", "log10_rate_constant_per_s": {"rev-vdW-DF2": [-5.8, -2.5, -0.2], "r²SCAN+rVV10": [-8.1, -4.5, -1.9], "optB88-vdW": [-6.4, -3.0, -0.6], "RPBE": [-7.2, -3.7, -1.2], "range": [2.3, 2.0, 1.7], "range_without_RPBE": [2.3, 2.0, 1.7]}}, "from_the_gas": {"about": "Of an ideal gas that is trapped at every collision, and then either leaves or takes this step, on 15 sites a nm².", "collisions_per_site_and_s_at_10_Pa": [7100.0, 6500.0, 6000.0], "log10_chance_per_collision": {"rev-vdW-DF2": [-0.1, -0.3, -0.5], "r²SCAN+rVV10": [-0.1, -0.3, -0.5], "optB88-vdW": [-0.1, -0.2, -0.4], "RPBE": [-4.6, -4.2, -3.9], "range": [4.5, 4.0, 3.5], "range_without_RPBE": [0.0, 0.1, 0.1]}}}, "in_rev-vdW-DF2": {"apart": {"HI*": "no bond to the slab", "H*": "H to 1 Si", "I*": "I to 1 Si"}, "along_the_path": {"before": {"eV_against_the_top_on_the_structures_mesh": -0.05, "parting_I1–H2_Å": 1.66, "bonded": "no bond to the slab"}, "top": {"eV_against_the_top_on_the_structures_mesh": 0.0, "parting_I1–H2_Å": 1.81, "bonded": "no bond to the slab"}, "after": {"eV_against_the_top_on_the_structures_mesh": -1.14, "parting_I1–H2_Å": 3.53, "bonded": "I to 1 Si; H to 1 Si"}}, "at_the_top": {"bonds_to_the_slab_Å": "none, and the nearest contact is 1.97 Å", "own_bonds_Å": {"I1–H2": 1.81}, "bader_charge_e": -0.18, "bader_charges_e": {"I1": -0.12, "H2": -0.06}, "work_function_eV": {"clean": 4.58, "with_it": 4.73}, "largest_move_of_a_slab_atom_Å": 0.16, "wavenumbers_cm-1": "81i 26 40 389 537 655", "structure_Å": "I1 0.00 0.00 2.64; H2 1.03 0.47 1.24"}}, "notes": ["No barrier was sought between the gas and its adsorbed state."], "run_times": ["a search for a fragment's poses with the learned potential PET-MAD (86 atoms): 153 s on 16 vCPUs (AMD EPYC).", "a search for a step's saddles with the learned potential PET-MAD (86 atoms): 786 s on 16 vCPUs (AMD EPYC).", "rev-vdW-DF2 search for a saddle and its ends in our DFT code, with the learned potential PET-MAD choosing the steps, 2 runs (86 atoms): 256 to 1,272 s each on 16 vCPUs (AMD EPYC).", "rev-vdW-DF2 relaxation of a slab in our DFT code (84 atoms): 23 s on 16 vCPUs (AMD EPYC).", "rev-vdW-DF2 single point on a slab in our DFT code, with a search for lower electronic states, 3 runs (84 to 86 atoms): 16 to 274 s each on 16 vCPUs (AMD EPYC).", "r²SCAN+rVV10 single point on a slab in our DFT code, with a search for lower electronic states, 2 runs (84 to 86 atoms): 92 to 163 s each on 16 vCPUs (AMD EPYC).", "optB88-vdW single point on a slab in our DFT code, with a search for lower electronic states, 2 runs (84 to 86 atoms): 29 to 61 s each on 16 vCPUs (AMD EPYC).", "RPBE single point on a slab in our DFT code, with a search for lower electronic states, 2 runs (84 to 86 atoms): 41 to 46 s each on 16 vCPUs (AMD EPYC).", "searches for saddles and their ends with a learned potential, and not DFT (86 atoms): 14 s on one shared H100.", "rev-vdW-DF2 force constants of an adsorbate by finite differences in our DFT code (86 atoms): 217 s on 16 vCPUs (AMD EPYC)."]}